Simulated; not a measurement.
{"formula": "LiAlSi4O10", "space_group": "P2/c", "property": "dielectric response", "method": {"name": "r²SCAN perturbation theory, at 0 K", "program": "dft", "known_error": "In our tests against measurements, in r²SCAN, electronic permittivities of main-group and closed-shell compounds were typically 4% too high (65 crystals), and static ones under 20 were 4% off (85, mostly measured at room temperature)."}, "notes": ["The indices and the reflectance, at normal incidence, hold well below the gap and above the vibrations, and the polarisability is by Clausius and Mossotti's relation. A single permittivity is a mean over directions, and the single index and the reflectance follow from the mean electronic permittivity. The principal indices are listed lowest first, and the birefringence is their spread.", "Tensors have x along a and y in the plane of a and b, and a Born tensor is that of the atom at its site's listed position, with a row for each direction of the field. An element's sites are numbered in the structure's order.", "The listed frequencies are harmonic, at Γ and transverse, with each degenerate set given once. Stability away from Γ wasn't calculated.", "The remaining notes are on the crystal's structure and ground state.", "The gap in r²SCAN is typically 20 to 30% too narrow, by our tests."], "values": {"static_permittivity": 4.33, "electronic_permittivity": 2.27, "ionic_permittivity": 2.06, "refractive_index": 1.51, "principal_refractive_indices": [1.502, 1.507, 1.513], "birefringence": 0.011, "reflectance_below_the_gap": 0.041, "electronic_polarisability_Å3_per_formula_unit": 15.2, "static_permittivity_tensor": [[4.38, 0, 0], [0, 4.22, 0], [0, 0, 4.38]], "electronic_permittivity_tensor": [[2.27, 0, 0.01], [0, 2.29, 0], [0.01, 0, 2.26]], "born_charges_e": [{"site": "Li", "mean": 1.02, "tensor": [[0.93, 0, -0.02], [0, 1.13, 0], [-0.02, 0, 0.99]]}, {"site": "Al", "mean": 2.69, "tensor": [[2.69, 0, -0.01], [0, 2.66, 0], [-0.02, 0, 2.72]]}, {"site": "Si1", "mean": 3.35, "tensor": [[3.41, 0.06, 0.09], [-0.12, 3.4, 0.08], [-0.06, -0.18, 3.23]]}, {"site": "Si2", "mean": 3.33, "tensor": [[3.32, 0.03, 0], [0.08, 3.39, 0.12], [0.16, -0.22, 3.27]]}, {"site": "O1", "mean": -1.74, "tensor": [[-3.12, 0.09, -0.05], [-0.02, -1.06, 0.02], [0.07, -0.04, -1.04]]}, {"site": "O2", "mean": -1.73, "tensor": [[-2.04, 0, -0.95], [0, -1.08, 0], [-1.06, 0, -2.06]]}, {"site": "O3", "mean": -1.69, "tensor": [[-1.31, -0.15, -0.49], [-0.14, -1.47, -0.3], [-0.44, -0.39, -2.29]]}, {"site": "O4", "mean": -1.68, "tensor": [[-2.28, 0.34, 0.5], [0.28, -1.45, -0.1], [0.46, -0.15, -1.32]]}, {"site": "O5", "mean": -1.7, "tensor": [[-1.17, -0.36, 0.17], [-0.33, -2.32, 0.74], [0.17, 0.73, -1.62]]}, {"site": "O6", "mean": -1.72, "tensor": [[-1.2, -0.3, 0.23], [-0.33, -2.37, 0.78], [0.23, 0.79, -1.57]]}], "infrared_active_frequencies_cm-1": [65, 94, 109, 113, 121, 128, 146, 180, 202, 217, 261, 274, 294, 296, 325, 341, 352, 377, 392, 396, 412, 417, 417, 429, 467, 470, 472, 520, 538, 541, 600, 630, 704, 731, 758, 779, 791, 1012, 1034, 1066, 1071, 1079, 1088, 1110, 1163, 1174, 1205, 1212], "permittivity_that_each_adds": [0.01, 0.0, 0.0, 0.01, 0.0, 0.0, 0.0, 0.01, 0.0, 0.01, 0.0, 0.0, 0.0, 0.07, 0.0, 0.0, 0.0, 0.05, 0.34, 0.0, 0.19, 0.18, 0.09, 0.03, 0.0, 0.04, 0.02, 0.13, 0.0, 0.1, 0.12, 0.0, 0.01, 0.01, 0.01, 0.02, 0.0, 0.12, 0.14, 0.18, 0.01, 0.01, 0.08, 0.0, 0.0, 0.0, 0.05, 0.0], "other_optical_frequencies_cm-1": [60, 88, 90, 115, 149, 188, 203, 210, 210, 256, 281, 292, 293, 296, 314, 324, 354, 355, 381, 388, 408, 446, 467, 480, 491, 524, 576, 598, 644, 644, 681, 748, 751, 775, 777, 789, 1017, 1042, 1059, 1069, 1073, 1137, 1157, 1159, 1195], "highest_polar_longitudinal_frequency_cm-1": 1280}, "measured": ["Measured: refractive index 1.51 (petalite, at 589 nm, mean index).", "Measured: refractive index 1.51 (petalite, at 589 nm, birefringent).", "Measured on LiAlSi4O10 (petalite): size of the birefringence 0.014 (at 589 nm).", "Measured on LiAlSi4O10 (petalite): size of the birefringence 0.012 (at 589 nm)."], "structure": {"cell": {"a": 7.656, "b": 5.138, "c": 11.794, "beta": 113.05}, "sites": [["Li", "2e", 0, 0.2558, 0.25], ["Al", "2e", 0, 0.7561, 0.25], ["Si", "4g", 0.2891, 0.4836, 0.4981], ["Si", "4g", 0.2891, 0.0135, 0.1477], ["O", "2b", 0.5, 0.5, 0], ["O", "2f", 0.5, 0.9669, 0.25], ["O", "4g", 0.1333, 0.4657, 0.8616], ["O", "4g", 0.1348, 0.0219, 0.7075], ["O", "4g", 0.2522, 0.1927, 0.5368], ["O", "4g", 0.2688, 0.3077, 0.095]], "relaxed_in": "r²SCAN", "starting_structure": "a measured one from the Crystallography Open Database"}, "ground_state": {"method": "r²SCAN", "program": "dft", "energy_above_hull_meV_per_atom": 4, "magnetic_order": "none"}, "notes_on_the_results": {"notes": ["Of the 2.06 that the ions add to the mean permittivity, 0.34 comes from the vibration at 392 cm⁻¹ (kinetic energy 54% O, 22% Al and 16% Li), 0.19 from that at 412 cm⁻¹ (56% O, 26% Si and 10% Li) and 0.18 from that at 417 cm⁻¹ (60% O, 18% Si and 16% Li). The polar vibrations' mean frequency, weighted by what each adds and taken over inverse squares, is 492 cm⁻¹. That leaves out those under 296 cm⁻¹, which together add only 0.05.", "The lowest optical vibration's kinetic energy is 73% O and 20% Si, and the highest one's 77% O and 23% Si.", "The structure's symmetry forbids piezoelectricity."]}, "run_times": {"this_property": ["r²SCAN DFPT Γ-point phonons, permittivity and Born charges with their ground state (32 atoms, 24 k-points, further k-points of its own for the field's response): 1.8 min on 16 vCPUs (Intel Xeon)."]}}